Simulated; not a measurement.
{"formula": "YFe2Si2", "space_group": "I4/mmm", "property": "phonon-limited electrical resistivity", "method": {"name": "An attempt at harmonic phonons and their coupling to the electrons by linear response in r²SCAN, without spin–orbit coupling, and then at the Boltzmann equation, whose result our own script scales to the converged plasma energy", "program": "dft", "known_error": "In our tests it gave 0.35 to 1.6 times the measured resistivities of 37 compounds, and typically 0.85 times."}, "notes": ["The DFT code relaxed the crystal again in r²SCAN, where its volume is 5.5% smaller, its cell's proportions change by 13% and its atoms move by up to 0.24 Å. Linear response gave its harmonic phonons and their coupling to the electrons, on a mesh that stands for a supercell 11 Å wide. The electrons' smearing of 0.4 eV, with which the phonons were calculated, can hide a weak charge-density wave. For the sums over the Fermi surface, the phonons and their coupling were interpolated onto a much denser mesh.", "Spin fluctuations are left out, and if they are strong here they would add to the resistivity.", "The remaining notes are on the crystal's structure and ground state.", "r²SCAN can give a metal moments that are too large, or that the real one lacks, and can choose the wrong order."], "caution": "Some of these results are doubtful; see the notes after them.", "structure": {"cell": {"a": 3.863, "c": 10.454}, "sites": [["Y", "2a", 0, 0, 0], ["Fe", "4d", 0, 0.5, 0.25], ["Si", "4e", 0, 0, 0.3857]], "relaxed_in": "r²SCAN", "starting_structure": "a calculated one from the Materials Project"}, "values": {"resistivity_300K_microohm_cm": null}, "ground_state": {"method": "r²SCAN", "program": "dft", "energy_above_hull_meV_per_atom": 0, "magnetic_order": "ferromagnetic"}, "notes_on_the_results": {"notes": ["No value is given. The ground state has moments, which a run in PBEsol didn't keep, and this calculation is of the crystal without them.", "The run's numbers follow all the same. They may be far off.", "By the Boltzmann equation, phonons give a perfect crystal 19.9 μΩ cm at 300 K, as the inverse of its mean conductivity. It is 24.7 in the plane of a and b, and 14.3 along c.", "Carriers, in r²SCAN: a plasma energy of 3.91 eV, 0.66 states per eV per atom at the Fermi level, and a root mean square speed of 0.36 × 10⁶ m/s. The plasma energy is a root mean square over directions. It is 3.48 in the plane of a and b, and 4.66 along c.", "Scattering: λ = 0.27, and λ_tr = 0.28 with each collision counted by how much it turns the current. Half of λ_tr comes from phonons under 22.1 meV. The lifetime, by Drude's formula, is 16.1 fs.", "In μΩ cm, the resistivity is 1207 λ_tr over the square of the plasma energy in eV, times 0.91 for how fully 300 K excites the phonons, and times 0.98 for the rest: the current favours the states that scatter least, and the bands change within kT of the Fermi level. With only the temperature and the phonons' excitation changed, as in Ziman's formula, it rises by 0.393% per K at 300 K, and falls to 2.2 μΩ cm at 77 K, where that formula errs high. Half of the resistivity at 77 K comes from phonons under 18.4 meV.", "The mean free path, weighted by the current, is 6.48 nm. A square wire 8 nm wide along c, the best of three directions at right angles, would have 24.6 μΩ cm, if its walls scatter every electron diffusely. Wires in other directions may differ: in our two tests on cubic metals, they gave up to 7% more in NiAl, and about twice as much in ReO₃.", "By Drude's formula, the resistivity is scaled from the plasma energy on the Fermi surface's mesh to the converged one. The mean free path isn't scaled, and its change with the mesh isn't given. With an eighth of the points on the mesh for the Fermi surface, the resistivity comes out 6% higher, and changes by up to 6% along single directions, and the wire's differs by 2%. That is usually mostly the coarser mesh's own error, and no error bar. The full mesh's density of states is within 3% of the converged one. The phonons' own mesh wasn't refined. At q = (0.5, 0, 0.5) in the reciprocal axes of the cell that is given, where a distortion would double the primitive cell, the phonons are merely interpolated, so an instability there could be missed.", "The remaining notes are on the crystal's structure and ground state.", "Learned potentials relaxed some other structures of this formula and put them higher, and DFT didn't calculate them, so one may still be lower."]}, "run_times": {"this_property": ["r²SCAN single point, 2 runs (5 atoms): 4 s (147 k-points) and 9 s (1,200 k-points) on 4 vCPUs (AMD EPYC).", "r²SCAN relaxation, 2 runs (5 atoms, 512 k-points): 9 s (2 steps) and 15 s (7 steps) on 4 vCPUs (AMD EPYC).", "r²SCAN DFPT electron–phonon coupling with its ground state, Boltzmann resistivity and Eliashberg equations (5 atoms, 432 k-points, 16-point q-mesh, 8,192-point fine k- and q-mesh): 32 min on 16 vCPUs (AMD EPYC).", "Together these used 8.6 vCPU-hours."]}}